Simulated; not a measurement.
{"material": "BaTiO₃/LaAl₀.₅Lu₀.₅O₃ on La₀.₅Bi₀.₅ScO₃(001)", "family": "junctions of perovskite oxides", "design": {"substrate": "La0.5Bi0.5ScO3", "face": "001", "first": "BaTiO3", "second": "LaAl0.5Lu0.5O3"}, "junction": "BaTiO₃/LaAl₀.₅Lu₀.₅O₃ on La₀.₅Bi₀.₅ScO₃(001)", "structure": "perovskite", "substrate": "La₀.₅Bi₀.₅ScO₃", "face": "(001)", "method": {"program": "dft", "version": "0.2.0 for most permittivities and relaxations of superlattices", "settings": "PAW at 520 eV. Each layer is relaxed in r²SCAN as a strained bulk crystal. Its band edges are those of a dielectric-dependent hybrid, which is PBE0 with its share of exact exchange set once to the inverse of the layer's electronic permittivity in r²SCAN. r²SCAN adds the shifts from a finer k-mesh and from spin–orbit coupling. The potentials at the atoms of an r²SCAN superlattice line up the two layers, whose middles are held while the interfaces relax, and the barriers are the mean of its two interfaces'."}, "check_against_measurements": {"summary": "The barrier for holes was compared with five measured junctions (Schafranek et al., 2011; Treske et al., 2015; Baniecki et al., 2017; Kim et al., 2019; Hoffmann et al., 2026), which are too few for a verdict. Two of the five are photoemission values that their authors think 0.3 and 0.4 eV too small, and two more junctions were left out since laboratories disagree. Its mean error was 0.58 eV in a value, more than the measured values' mean size of 0.34 eV, and 0.43 eV in a change between two junctions, which beats predicting no change (0.73 eV) only through one of the five. Two barriers calculated as 1.1 eV were measured as 0.16 and 0.30 eV, and one calculated as −0.54 eV as 0.15 eV. HSE06, which hadn't been chosen beforehand, did better on the same five, with 0.37 eV in a value and 0.16 eV in a change. The barrier for electrons did worse than predicting no change, with a mean error of 1.2 eV on six junctions, whose values were derived from valence offsets and gaps, or from tunnelling fits that their authors call underestimates (Kim et al., 2017 and 2019; Cho et al., 2021). Alloys and the gaps are unchecked.", "properties": {"barrier for holes": {"bar": "missed, with too few cases, an error in a change of 0.43 eV, against a bar of 0.35 and 0.73 for predicting no change, and an error in a value of 0.58 eV, against a bar of 0.17", "least_change_taken_as_resolved": "0.75 eV"}}, "failed": {"barrier for electrons": "an error in a change of 0.83 eV, against a bar of 0.13 and 0.27 for predicting no change"}}, "warnings": "An alloy is one small ordered cell, the interfaces are undoped, and the atoms don't vibrate. Whether a layer could be grown, or would relax its strain, separate or take another structure, is untested. Each bulk layer keeps a centre of inversion, so a ferroelectric is calculated unpolarised. The superlattice's free planes can polarise. In five junctions with a titanate, barring their moves in the plane changed the r²SCAN line-up by up to 0.05 eV. Relaxed in the DFT code's r²SCAN, eleven alloys' lattice constants lay from 0.1% below to 0.8% above the interpolated ones, so an alloy's strains can be out by that much. Two B cations in equal amounts are in rock-salt order, whose gap may be far from a random alloy's. The layers share an AO plane at one interface and a BO₂ plane at the other, and the barriers are the mean of the two. Those planes leave no charge even where the cations' valences differ, so any electron gas is left out.", "definitions": "The barrier for electrons is the second layer's conduction edge less the first's, and that for holes is the first's valence edge less the second's. Of the four methods, the last is the result, and the only one that the check against measurements speaks of. The substrate only sets the lattice in the plane. Strain is positive under tension, against a lattice that in an alloy is interpolated linearly between calculated ones.", "barriers_from_the_first_layer_into_the_second_eV": {"r²SCAN": {"electrons": 2.781, "holes": -0.171}, "HSE06": {"electrons": 2.858, "holes": -0.01}, "dielectric-dependent hybrid": {"electrons": 3.065, "holes": 0.337}, "that hybrid with spin–orbit coupling": {"electrons": 3.071, "holes": 0.235}}, "calculated_alignment": "straddling (type I)", "layers": [{"material": "BaTiO₃", "is_an_ordered_model_of_an_alloy": false, "strains_along_the_cell_vectors_in_the_plane_percent": [1.17, 1.17], "principal_strains_in_the_plane_percent": [1.17, 1.17], "strain_along_the_growth_percent": -0.82, "mean_bonds_A": {"Ti–O": 2.007}, "mean_B_O_B_angles_degrees": {"in the plane": 180.0, "across the plane": 180.0}, "electronic_permittivity_r2scan": 6.07, "share_of_exact_exchange": 0.165, "orbitals_of_the_edges_r2scan": {"valence": {"O 2p": 0.999}, "conduction": {"Ti 3d": 1.0}}, "gap_eV": {"r²SCAN": 2.095, "HSE06": 3.146, "dielectric-dependent hybrid": 3.128, "that hybrid with spin–orbit coupling": 3.119}, "structure_before_relaxing_A": {"symbols": ["O", "O", "O", "O", "O", "O", "O", "O", "O", "O", "O", "O", "Ti", "Ti", "Ti", "Ti", "Ba", "Ba", "Ba", "Ba"], "cell": [[5.715, 0.0, 0.0], [0.0, 5.715, 0.0], [0.0, 0.0, 7.932522]], "positions": [[1.285875, 1.571625, -0.198335], [4.143375, 1.285875, 0.198335], [1.571625, 4.429125, -0.198335], [4.429125, 4.143375, 0.198335], [0.285718, 0.0, 1.98313], [2.571782, 2.8575, 1.98313], [1.285875, 1.571625, 4.164596], [4.143375, 1.285875, 3.767926], [1.571625, 4.429125, 4.164596], [4.429125, 4.143375, 3.767926], [-0.285718, 0.0, 5.949391], [3.143218, 2.8575, 5.949391], [0.0, 0.0, 0.0], [2.8575, 2.8575, 0.0], [0.0, 0.0, 3.966261], [2.8575, 2.8575, 3.966261], [2.8575, 0.0, 1.98313], [0.0, 2.8575, 1.98313], [2.8575, 0.0, 5.949391], [0.0, 2.8575, 5.949391]]}, "structure_after_relaxing_A": {"symbols": ["O", "O", "O", "O", "O", "O", "O", "O", "O", "O", "O", "O", "Ti", "Ti", "Ti", "Ti", "Ba", "Ba", "Ba", "Ba"], "cell": [[5.715, 0.0, 0.0], [0.0, 5.715, 0.0], [0.0, 0.0, 7.92261]], "positions": [[1.428713, 1.42877, 7.922513], [4.286213, 1.42873, 9.7e-05], [1.428787, 4.28627, 7.922513], [4.286287, 4.28623, 9.7e-05], [0.000149, -1.4e-05, 1.980653], [2.857351, 2.857486, 1.980653], [1.428713, 1.42877, 3.961403], [4.286213, 1.42873, 3.961208], [1.428787, 4.28627, 3.961403], [4.286287, 4.28623, 3.961208], [5.714851, 1.4e-05, 5.941958], [2.857649, 2.857514, 5.941958], [-0.0, 0.0, 0.0], [2.8575, 2.8575, 0.0], [-0.0, 0.0, 3.961305], [2.8575, 2.8575, 3.961305], [2.857497, -9e-06, 1.980653], [3e-06, 2.857491, 1.980653], [2.857503, 9e-06, 5.941958], [-3e-06, 2.857509, 5.941958]]}}, {"material": "LaAl₀.₅Lu₀.₅O₃", "is_an_ordered_model_of_an_alloy": true, "strains_along_the_cell_vectors_in_the_plane_percent": [1.35, 1.35], "principal_strains_in_the_plane_percent": [1.35, 1.35], "strain_along_the_growth_percent": -0.61, "mean_bonds_A": {"Al–O": 1.945, "Lu–O": 2.191}, "warning": "The spin–orbit shift of a valence edge with Lu 4f in it is r²SCAN's, and is too large. In LaLuO₃ the DFT code gives 0.21 eV in r²SCAN, and 0.04 eV in the hybrid itself.", "mean_B_O_B_angles_degrees": {"in the plane": 153.2, "across the plane": 150.2}, "electronic_permittivity_r2scan": 4.4, "share_of_exact_exchange": 0.227, "orbitals_of_the_edges_r2scan": {"valence": {"O 2p": 0.812, "Lu 4f": 0.15, "La 5p": 0.016, "La 5d": 0.012, "La 4f": 0.006}, "conduction": {"O 2s": 0.016, "O 2p": 0.031, "Al 3p": 0.01, "Lu 5d": 0.136, "La 5d": 0.246, "La 4f": 0.557}}, "gap_eV": {"r²SCAN": 4.705, "HSE06": 5.994, "dielectric-dependent hybrid": 6.53, "that hybrid with spin–orbit coupling": 6.425}, "structure_before_relaxing_A": {"symbols": ["O", "O", "O", "O", "O", "O", "O", "O", "O", "O", "O", "O", "Al", "Lu", "Lu", "Al", "La", "La", "La", "La"], "cell": [[5.715, 0.0, 0.0], [0.0, 5.715, 0.0], [0.0, 0.0, 7.910205]], "positions": [[1.285875, 1.571625, -0.197774], [4.143375, 1.285875, 0.197774], [1.571625, 4.429125, -0.197774], [4.429125, 4.143375, 0.197774], [0.285723, 0.0, 1.977551], [2.571777, 2.8575, 1.977551], [1.285875, 1.571625, 4.152876], [4.143375, 1.285875, 3.757329], [1.571625, 4.429125, 4.152876], [4.429125, 4.143375, 3.757329], [-0.285723, 0.0, 5.932654], [3.143223, 2.8575, 5.932654], [0.0, 0.0, 0.0], [2.8575, 2.8575, 0.0], [0.0, 0.0, 3.955103], [2.8575, 2.8575, 3.955103], [2.8575, 0.0, 1.977551], [0.0, 2.8575, 1.977551], [2.8575, 0.0, 5.932654], [0.0, 2.8575, 5.932654]]}, "structure_after_relaxing_A": {"symbols": ["O", "O", "O", "O", "O", "O", "O", "O", "O", "O", "O", "O", "Al", "Lu", "Lu", "Al", "La", "La", "La", "La"], "cell": [[5.715, 0.0, 0.0], [0.0, 5.715, 0.0], [0.041939, 0.0, 7.92548]], "positions": [[1.162408, 1.569255, 7.545811], [4.177683, 1.138192, 0.367377], [1.579255, 4.576808, 7.558102], [4.59453, 4.145745, 0.379668], [0.517962, 0.132198, 1.846577], [2.360507, 2.989698, 2.116163], [1.341152, 1.719308, 4.330117], [3.998939, 1.288245, 3.583072], [1.758, 4.426755, 4.342408], [4.415786, 3.995692, 3.595362], [5.238976, -0.132198, 6.078903], [3.396432, 2.725302, 5.809317], [0.0, 0.0, -0.0], [2.8575, 2.8575, -0.0], [0.020969, 0.0, 3.96274], [2.878469, 2.8575, 3.96274], [2.914324, -0.198051, 1.992144], [-0.035855, 2.659449, 1.970596], [2.842614, 0.198051, 5.933336], [0.077794, 3.055551, 5.954884]]}}], "superlattice": {"thicknesses_A": {"BaTiO₃": 21.8, "LaAl₀.₅Lu₀.₅O₃": 25.8}, "atoms_held": [1, 3, 6, 8, 11, 14, 17, 20, 23, 26, 29, 31, 34, 36, 39, 42, 45, 48, 51, 53, 56, 59, 63, 66, 70, 73, 76, 79, 82, 85, 89, 92, 95, 98, 102, 105, 108, 111, 115, 118], "structure_before_relaxing_A": {"symbols": ["O", "O", "O", "O", "O", "O", "O", "O", "O", "O", "O", "O", "O", "O", "O", "O", "O", "O", "O", "O", "O", "O", "O", "O", "O", "O", "O", "O", "O", "O", "O", "O", "O", "Ti", "Ti", "Ti", "Ti", "Ti", "Ti", "Ti", "Ti", "Ti", "Ti", "Ti", "Ba", "Ba", "Ba", "Ba", "Ba", "Ba", "Ba", "Ba", "Ba", "Ba", "Ba", "O", "O", "O", "O", "O", "O", "O", "O", "O", "O", "O", "O", "O", "O", "O", "O", "O", "O", "O", "O", "O", "O", "O", "O", "O", "O", "O", "O", "O", "O", "O", "O", "O", "O", "O", "O", "O", "O", "O", "Al", "Al", "Al", "Lu", "Lu", "Lu", "Lu", "Lu", "Lu", "Lu", "Al", "Al", "Al", "La", "La", "La", "La", "La", "La", "La", "La", "La", "La", "La", "La", "La"], "cell": [[5.715, 0.0, 0.0], [0.0, 5.715, 0.0], [0.136302, 0.0, 47.544988]], "positions": [[1.565015, 1.42877, 47.54489], [1.428713, 1.42877, 7.922513], [1.428713, 1.42877, 15.845123], [4.286213, 1.42873, 7.922707], [4.286213, 1.42873, 15.845317], [1.565089, 4.28627, 47.54489], [1.428787, 4.28627, 7.922513], [1.428787, 4.28627, 15.845123], [4.286287, 4.28623, 7.922707], [4.286287, 4.28623, 15.845317], [5.715149, 5.714986, 1.980653], [5.715149, 5.714986, 9.903263], [5.715149, 5.714986, 17.825873], [2.857351, 2.857486, 1.980653], [2.857351, 2.857486, 9.903263], [2.857351, 2.857486, 17.825873], [1.428713, 1.42877, 3.961403], [1.428713, 1.42877, 11.884013], [1.428713, 1.42877, 19.806623], [4.286213, 1.42873, 3.961208], [4.286213, 1.42873, 11.883818], [4.286213, 1.42873, 19.806428], [1.428787, 4.28627, 3.961403], [1.428787, 4.28627, 11.884013], [1.428787, 4.28627, 19.806623], [4.286287, 4.28623, 3.961208], [4.286287, 4.28623, 11.883818], [4.286287, 4.28623, 19.806428], [5.714851, 1.4e-05, 5.941958], [5.714851, 1.4e-05, 13.864568], [2.857649, 2.857514, 5.941958], [2.857649, 2.857514, 13.864568], [2.857649, 2.857514, 21.787178], [-0.0, -0.0, -0.0], [5.715, -0.0, 7.92261], [5.715, -0.0, 15.84522], [2.8575, 2.8575, 7.92261], [2.8575, 2.8575, 15.84522], [5.715, -0.0, 3.961305], [5.715, -0.0, 11.883915], [5.715, -0.0, 19.806525], [2.8575, 2.8575, 3.961305], [2.8575, 2.8575, 11.883915], [2.8575, 2.8575, 19.806525], [2.857497, 5.714991, 1.980653], [2.857497, 5.714991, 9.903263], [2.857497, 5.714991, 17.825873], [5.715003, 2.857491, 1.980653], [5.715003, 2.857491, 9.903263], [5.715003, 2.857491, 17.825873], [2.857503, 9e-06, 5.941958], [2.857503, 9e-06, 13.864568], [5.714997, 2.857509, 5.941958], [5.714997, 2.857509, 13.864568], [5.714997, 2.857509, 21.787178], [1.130954, 1.569255, 23.388879], [1.172893, 1.569255, 31.314359], [1.214832, 1.569255, 39.239839], [4.188168, 1.138192, 24.135925], [4.230107, 1.138192, 32.061405], [4.272046, 1.138192, 39.986885], [4.177683, 1.138192, 0.367377], [1.547801, 4.576808, 23.40117], [1.58974, 4.576808, 31.32665], [1.631679, 4.576808, 39.25213], [4.605015, 4.145745, 24.148216], [4.646954, 4.145745, 32.073696], [4.688893, 4.145745, 39.999176], [4.59453, 4.145745, 0.379668], [0.528447, 0.132198, 25.615125], [0.570386, 0.132198, 33.540605], [0.612325, 0.132198, 41.466085], [2.370992, 2.989698, 25.884711], [2.412931, 2.989698, 33.810191], [2.45487, 2.989698, 41.735671], [1.351637, 1.719308, 28.098665], [1.393576, 1.719308, 36.024145], [1.435515, 1.719308, 43.949625], [4.009424, 1.288245, 27.35162], [4.051363, 1.288245, 35.2771], [4.093302, 1.288245, 43.20258], [1.768485, 4.426755, 28.110956], [1.810424, 4.426755, 36.036436], [1.852363, 4.426755, 43.961916], [4.426271, 3.995692, 27.36391], [4.46821, 3.995692, 35.28939], [4.510149, 3.995692, 43.21487], [5.207522, 5.582802, 21.921971], [5.249461, 5.582802, 29.847451], [5.2914, 5.582802, 37.772931], [5.333339, 5.582802, 45.698411], [3.406917, 2.725302, 29.577865], [3.448856, 2.725302, 37.503345], [3.490795, 2.725302, 45.428825], [5.725485, -0.0, 23.768548], [5.767424, -0.0, 31.694028], [5.809363, -0.0, 39.619508], [2.867985, 2.8575, 23.768548], [2.909924, 2.8575, 31.694028], [2.951863, 2.8575, 39.619508], [2.8575, 2.8575, 0.0], [5.746454, -0.0, 27.731288], [5.788393, -0.0, 35.656768], [5.830332, -0.0, 43.582248], [2.888954, 2.8575, 27.731288], [2.930893, 2.8575, 35.656768], [2.972832, 2.8575, 43.582248], [2.924809, 5.516949, 25.760692], [2.966748, 5.516949, 33.686172], [3.008687, 5.516949, 41.611652], [5.68963, 2.659449, 25.739144], [5.731569, 2.659449, 33.664624], [5.773508, 2.659449, 41.590104], [2.81116, 0.198051, 21.776404], [2.853099, 0.198051, 29.701884], [2.895038, 0.198051, 37.627364], [2.936977, 0.198051, 45.552844], [0.088279, 3.055551, 29.723432], [0.130218, 3.055551, 37.648912], [0.172157, 3.055551, 45.574392]]}, "structure_after_relaxing_A": {"symbols": ["O", "O", "O", "O", "O", "O", "O", "O", "O", "O", "O", "O", "O", "O", "O", "O", "O", "O", "O", "O", "O", "O", "O", "O", "O", "O", "O", "O", "O", "O", "O", "O", "O", "Ti", "Ti", "Ti", "Ti", "Ti", "Ti", "Ti", "Ti", "Ti", "Ti", "Ti", "Ba", "Ba", "Ba", "Ba", "Ba", "Ba", "Ba", "Ba", "Ba", "Ba", "Ba", "O", "O", "O", "O", "O", "O", "O", "O", "O", "O", "O", "O", "O", "O", "O", "O", "O", "O", "O", "O", "O", "O", "O", "O", "O", "O", "O", "O", "O", "O", "O", "O", "O", "O", "O", "O", "O", "O", "O", "Al", "Al", "Al", "Lu", "Lu", "Lu", "Lu", "Lu", "Lu", "Lu", "Al", "Al", "Al", "La", "La", "La", "La", "La", "La", "La", "La", "La", "La", "La", "La", "La"], "cell": [[5.715, 0.0, 0.0], [0.0, 5.715, 0.0], [0.136302, 0.0, 47.544988]], "positions": [[1.302449, 1.54821, 47.142423], [1.428713, 1.42877, 7.922513], [1.455502, 1.496904, 15.846204], [4.286213, 1.42873, 7.922707], [4.249406, 1.501025, 15.871515], [1.655449, 4.570982, 47.132782], [1.428787, 4.28627, 7.922513], [1.399802, 4.343049, 15.84012], [4.286287, 4.28623, 7.922707], [4.311886, 4.345878, 15.866918], [5.827161, 5.749666, 1.972326], [5.715149, 5.714986, 9.903263], [5.750918, 5.705484, 17.82429], [2.753164, 2.905752, 2.111125], [2.857351, 2.857486, 9.903263], [2.805688, 2.867905, 17.842256], [1.456455, 1.456729, 4.030672], [1.428713, 1.42877, 11.884013], [1.413921, 1.315702, 19.9383], [4.253821, 1.482817, 3.963189], [4.286213, 1.42873, 11.883818], [4.297525, 1.363472, 19.730688], [1.381264, 4.332525, 4.027653], [1.428787, 4.28627, 11.884013], [1.5016, 4.272674, 19.963014], [4.325891, 4.35815, 3.956995], [4.286287, 4.28623, 11.883818], [4.249841, 4.268422, 19.789823], [5.700778, 0.018365, 5.963519], [5.714851, 1.4e-05, 13.864568], [2.866826, 2.882723, 5.980748], [2.857649, 2.857514, 13.864568], [3.034586, 2.662272, 21.657748], [-0.086403, 0.023855, -0.034548], [5.715, 0.0, 7.92261], [5.715558, -0.130206, 15.874049], [2.8575, 2.8575, 7.92261], [2.849327, 2.737604, 15.838065], [5.731226, -0.133513, 3.98738], [5.715, 0.0, 11.883915], [5.658605, 0.121236, 19.885272], [2.836309, 2.711908, 3.99399], [2.8575, 2.8575, 11.883915], [2.88347, 3.004315, 19.801628], [2.856676, 5.673102, 2.045253], [2.857497, 5.714991, 9.903263], [2.838054, 5.72305, 17.819041], [5.694143, 2.803705, 2.050025], [5.715003, 2.857491, 9.903263], [5.718246, 2.850152, 17.830244], [2.863191, -0.029161, 5.982496], [2.857503, 9e-06, 13.864568], [5.707101, 2.831868, 5.982463], [5.714997, 2.857509, 13.864568], [5.745309, 2.927612, 21.818158], [1.292882, 1.455607, 23.583909], [1.172893, 1.569255, 31.314359], [1.223582, 1.566987, 39.217249], [4.291205, 1.167471, 24.054584], [4.230107, 1.138192, 32.061405], [4.278818, 1.148048, 39.963414], [4.148841, 1.176804, 0.058603], [1.648214, 4.602873, 23.450333], [1.58974, 4.576808, 31.32665], [1.627564, 4.570425, 39.233579], [4.629074, 4.20494, 24.096449], [4.646954, 4.145745, 32.073696], [4.681304, 4.154188, 39.98073], [4.586547, 4.144864, 0.06505], [0.523152, 0.058566, 25.661677], [0.570386, 0.132198, 33.540605], [0.621889, 0.137051, 41.408532], [2.399797, 3.022099, 25.902947], [2.412931, 2.989698, 33.810191], [2.450548, 2.992818, 41.701168], [1.356321, 1.73598, 28.085106], [1.393576, 1.719308, 36.024145], [1.423897, 1.72485, 43.891527], [4.022429, 1.301719, 27.333256], [4.051363, 1.288245, 35.2771], [4.088397, 1.287832, 43.157906], [1.781394, 4.436321, 28.131962], [1.810424, 4.426755, 36.036436], [1.851862, 4.437792, 43.897744], [4.446779, 3.994023, 27.377528], [4.46821, 3.995692, 35.28939], [4.515009, 3.99097, 43.171878], [5.434788, 5.709164, 21.782555], [5.247032, 5.584279, 29.857651], [5.2914, 5.582802, 37.772931], [5.365602, 5.619812, 45.566651], [3.414848, 2.72002, 29.581194], [3.448856, 2.725302, 37.503345], [3.452682, 2.73845, 45.357986], [5.821696, -0.007045, 23.810895], [5.767424, 0.0, 31.694028], [5.810869, 0.003444, 39.591487], [2.895351, 2.85233, 23.816418], [2.909924, 2.8575, 31.694028], [2.95201, 2.859326, 39.598879], [2.847188, 2.913059, -0.058822], [5.750736, 0.007564, 27.746144], [5.788393, 0.0, 35.656768], [5.842298, -0.002536, 43.491806], [2.907711, 2.875317, 27.740915], [2.930893, 2.8575, 35.656768], [2.956514, 2.867263, 43.530833], [2.93221, 5.55618, 25.723266], [2.966748, 5.516949, 33.686172], [3.011949, 5.518941, 41.571288], [5.725795, 2.688351, 25.752151], [5.731569, 2.659449, 33.664624], [5.773897, 2.663346, 41.552192], [2.83058, 0.157337, 21.793159], [2.856761, 0.201316, 29.704143], [2.895038, 0.198051, 37.627364], [2.941434, 0.227484, 45.488746], [0.094895, 3.063097, 29.723591], [0.130218, 3.055551, 37.648912], [0.127348, 3.043643, 45.512892]]}}, "run_times": ["r²SCAN relaxation of a strained layer in the DFT code, 4 runs (20 atoms): 31 to 82 s each on 16 vCPUs (Intel Xeon).", "r²SCAN bands and permittivity of a strained layer in the DFT code, 2 runs (20 atoms): 107 to 136 s each on 16 vCPUs (Intel Xeon).", "r²SCAN, HSE06, dielectric-dependent hybrid and spin–orbit levels of a strained layer in the DFT code, 2 runs (20 atoms): 183 to 310 s each on 16 vCPUs (Intel Xeon).", "r²SCAN relaxation of the superlattice (120 atoms): 436 s on 16 vCPUs (Intel Xeon)."]}